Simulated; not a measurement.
{"formula": "Sr4AuBi2Sb2", "space_group": "C2/m", "property": "electric field gradients and quadrupole couplings", "method": {"name": "r²SCAN+rVV10", "program": "dft", "known_error": "These runs use's own PAW data, which differ from the ground state's."}, "notes": ["Spin–orbit coupling is left out, which can move the gradients at and beside Au, Bi and Sb. In our tests it moved some heavy elements' by next to nothing, and Bi's in Bi₂Se₃ by over half."], "caution": "Some of these results are doubtful; see the notes after them.", "structure": {"cell": {"a": 13.44, "b": 8.919, "c": 5.235, "beta": 92.76}, "sites": [["Sr", "8j", 0.1328, 0.2441, 0.7429], ["Au", "2a", 0, 0, 0], ["Bi", "4i", 0.437, 0, 0.746], ["Sb", "4i", 0.1766, 0, 0.256]], "relaxed_in": "r²SCAN+rVV10", "starting_structure": "a calculated one from the Alexandria database"}, "values": {"sites": {"Sr": {"Vzz_1e21_V_per_m2": 3.36, "asymmetry": 0.69, "isotope": "87Sr", "quadrupole_coupling_size_MHz": 24.7, "highest_NQR_line_MHz": 3.96}, "Au": {"Vzz_1e21_V_per_m2": -59.5, "asymmetry": 0.18, "isotope": "197Au", "quadrupole_coupling_size_MHz": 787, "highest_NQR_line_MHz": 396}, "Bi": {"Vzz_1e21_V_per_m2": 81.8, "asymmetry": 0.98, "isotope": "209Bi", "quadrupole_coupling_size_MHz": 834, "highest_NQR_line_MHz": 127}, "Sb": {"Vzz_1e21_V_per_m2": 21.0, "asymmetry": 0.1, "isotope": "121Sb", "quadrupole_coupling_size_MHz": 275, "highest_NQR_line_MHz": 82.5}}}, "ground_state": {"method": "r²SCAN+rVV10", "program": "dft", "energy_above_hull_meV_per_atom": 114, "magnetic_order": "none"}, "notes_on_the_results": {"notes": ["The gradients are for atoms at rest. Vzz is the tensor's principal value of largest size. A coupling is the size of eQVzz/h, for the isotope's tabulated quadrupole moment Q (Stone, IAEA, INDC(NDS)-0833, 2021, and for Bi arXiv:2503.19488).", "By Löwdin's projections in the DFT code, Bi's p orbital along the axis of Vzz holds 0.91 electrons, and the two across it 1.31 each on average. These counts move charge from anions to cations, so they compare only between sites with like neighbours, and to about 0.03 electron. In our tests such counts followed large changes of a gradient, but not always those of about 10%.", "The gradient at Au is less sure than the known error says. Those of linear gold(I) were 11 to 38% too small, and those of square-planar gold(III) up to 1.9 mm/s off, most of all where the measured one is near zero.", "At Sr, Au and Sb, a coarser mesh of k-points may change the gradient by up to a quarter, or by 0.04 × 10²¹ V/m² where it is small.", "Where the asymmetry is near 1, Vzz's sign and axis say little.", "The remaining notes are on the crystal's structure and ground state.", "Spin–orbit coupling takes the ground state's density of states at the Fermi level from 0.09 to 0.11 per eV per atom."]}, "run_times": {"this_property": ["r²SCAN+rVV10 single point with electric field gradients (9 atoms, 1,300 k-points): 48 s on 16 vCPUs (Intel Xeon).", "r²SCAN+rVV10 single point with electric field gradients on a coarser k-mesh as a check (9 atoms, 588 k-points): 2.8 min on 4 vCPUs (Intel Xeon).", "r²SCAN+rVV10 single point (9 atoms, 288 k-points): 22 s on 16 vCPUs (Intel Xeon).", "Together these used 30 vCPU-minutes."]}}